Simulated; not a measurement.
{"formula": "BaNi(PO4)2", "space_group": "C2/m", "property": "electric field gradients and quadrupole couplings", "method": {"name": "r²SCAN+U (U = 2.4 eV on Ni)", "program": "our DFT code", "known_error": "In our tests on 74 crystals, none a known magnet or with a U, 83 quadrupole couplings lay typically 10% from the measured ones, but small ones can be far off, and in four salts with nearly degenerate d orbitals Fe's Mössbauer splittings were mostly 1.6 to 3 times too large."}, "notes": ["The gradients are for atoms at rest. Vzz is the tensor's principal value of largest size. A coupling is the size of eQVzz/h, for the isotope's tabulated quadrupole moment Q (Stone, IAEA, INDC(NDS)-0833, 2021). A site's number counts its element's sites in the structure's order.", "The gradient at Ni is less sure than the known error says. In our repeats of gradients over 0.3 × 10²¹ V/m² that passed our other checks, our DFT code's and VASP's sizes differed by over a quarter at 17 of 48 sites of Ni and 12 of 44 of Ir, against 4% of all others.", "The remaining notes are on the crystal's structure and ground state.", "In a compound of low-spin Fe, Co or Ni without moments, the gap in r²SCAN+U can be too wide as well as too narrow."], "caution": "Some of these results are doubtful; see the notes after them.", "structure": {"cell": {"a": 7.827, "b": 5.102, "c": 7.645, "beta": 95.51}, "sites": [["Ba", "2a", 0, 0, 0], ["Ni", "2c", 0, 0, 0.5], ["P", "4i", 0.3724, 0, 0.688], ["O", "4i", 0.2349, 0, 0.5337], ["O", "4i", 0.3196, 0, 0.874], ["O", "8j", 0.0106, 0.2527, 0.3233]], "relaxed_in": "r²SCAN+U (U = 2.4 eV on Ni)", "starting_structure": "a calculated one from the Alexandria database"}, "values": {"sites": {"Ba": {"Vzz_1e21_V_per_m2": -13.8, "asymmetry": 0.33, "isotope": "137Ba", "quadrupole_coupling_size_MHz": 79.0, "highest_NQR_line_MHz": 40.2}, "Ni": {"Vzz_1e21_V_per_m2": -1.06, "asymmetry": 0.6, "isotope": "61Ni", "quadrupole_coupling_size_MHz": 4.17, "highest_NQR_line_MHz": 2.2}, "P": {"Vzz_1e21_V_per_m2": -2.16, "asymmetry": 0.28}, "O1": {"Vzz_1e21_V_per_m2": 13.9, "asymmetry": 0.69, "Vzz_axis": "at 29° to its shortest bond (to P)", "isotope": "17O", "quadrupole_coupling_size_MHz": 8.61, "highest_NQR_line_MHz": 2.4}, "O2": {"Vzz_1e21_V_per_m2": 7.62, "asymmetry": 0.18, "Vzz_axis": "towards a neighbouring P", "isotope": "17O", "quadrupole_coupling_size_MHz": 4.72, "highest_NQR_line_MHz": 1.41}, "O3": {"Vzz_1e21_V_per_m2": 12.5, "asymmetry": 0.8, "Vzz_axis": "at 32° to its shortest bond (to P)", "isotope": "17O", "quadrupole_coupling_size_MHz": 7.71, "highest_NQR_line_MHz": 2.11}}}, "ground_state": {"method": "r²SCAN+U", "program": "our DFT code", "energy_above_hull_meV_per_atom": 127, "magnetic_order": "none", "kind_of_order_is_decided_in_this_method": false}, "notes_on_the_results": {"notes": ["By Löwdin's projections, O1's p orbital along the axis of Vzz holds 1.48 electrons, and the two across it 1.78 each on average; O2's p orbital along the axis of Vzz holds 1.55 electrons, and the two across it 1.74 each on average; O3's p orbital along the axis of Vzz holds 1.48 electrons, and the two across it 1.76 each on average. These counts move charge from anions to cations, so they compare only between sites with like neighbours, and to about 0.03 electron. In our tests such counts followed large changes of a gradient, but not always those of about 10%.", "Where the asymmetry is near 1, Vzz's sign and axis say little.", "The remaining notes are on the crystal's structure and ground state.", "A rougher run with a net moment of 2 μB held in the primitive cell lay 41 meV per atom lower, so a state with moments probably lies lower."]}, "run_times": {"this_property": ["Our DFT code, r²SCAN+U single point with electric field gradients (12 atoms, 256 k-points): 22 s on 4 vCPUs (AMD EPYC).", "Our DFT code, r²SCAN+U single point (12 atoms, 256 k-points): 28 s on 4 vCPUs (AMD EPYC).", "Together these used 3.3 vCPU-minutes."]}}